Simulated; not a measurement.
{"formula": "YMn6Sn4Ge2", "space_group": "P6/mmm", "property": "Mössbauer parameters", "of": {"nucleus": "119Sn"}, "method": {"name": "r²SCAN", "program": "dft", "known_error": "In our tests its isomer shifts missed 27 measured ones by 0.12 mm/s on average, and its splittings were typically a quarter off, and too large for tin(II)."}, "notes": ["The parameters are for atoms at rest. Velocities are for the γ ray of 23.87 keV. The splitting has the sign of eQVzz, for the excited level's tabulated quadrupole moment Q of −132 mb (Stone, IAEA, INDC(NDS)-0833, 2021). A site's number counts its element's sites in the structure's order.", "The hyperfine field rests on the calculated magnetic order, leaves out its orbital and dipolar parts, and isn't given as a value. At Sb in Pd₂MnSb it was 15% too large (Phys. Rev. C 13, OSTI 7362589).", "The isomer shift is against CaSnO₃ or SnO₂, from the density at the nucleus by a straight line that is fitted to the measured shifts of 27 sites. How well it ranks similar crystals hasn't been tested.", "Spin–orbit coupling is left out, which can move the gradients at and beside Sn. In our tests it moved some heavy elements' by next to nothing, and Bi's in Bi₂Se₃ by over half.", "The gradients are those of the magnetic state, whose order, uneven filling of the orbitals or slight distortion can give a site a gradient or an asymmetry that the structure's symmetry forbids.", "The remaining notes are on the crystal's structure and ground state.", "r²SCAN puts grey tin, the reference for Sn, about 0.1 eV per atom too far below white tin, the metal (against the real difference in Mehl et al., arXiv:2010.07168). So a metal's formation energy can be about 0.1 eV too high for each Sn atom, as our fit to measured intermetallics also finds, with a wide scatter. That changes its energy above the hull only where elemental Sn is a competing phase.", "r²SCAN can give a metal moments that are too large, or that the real one lacks, and can choose the wrong order.", "r²SCAN's large moments on Mn made several metals' volumes over 5% too large in our tests."], "caution": "The crystal's structure or ground state is in some doubt; see the notes after the results.", "structure": {"cell": {"a": 5.525, "c": 8.8}, "sites": [["Y", "1a", 0, 0, 0], ["Mn", "6i", 0.5, 0, 0.2307], ["Sn", "2d", "1/3", "2/3", 0.5], ["Sn", "2e", 0, 0, 0.3377], ["Ge", "2c", "1/3", "2/3", 0]], "relaxed_in": "r²SCAN", "starting_structure": "a calculated one from the Materials Project"}, "values": {"sites": {"Sn1": {"isomer_shift_mm_per_s": 2.06, "quadrupole_splitting_mm_per_s": 1.51, "Vzz_1e21_V_per_m2": -18.2, "asymmetry": 0.15, "Vzz_axis": "along c", "contact_hyperfine_field_T": null}, "Sn2": {"isomer_shift_mm_per_s": 1.9, "quadrupole_splitting_mm_per_s": 0.42, "Vzz_1e21_V_per_m2": -5.03, "asymmetry": 0.22, "Vzz_axis": "along its bonds to Sn and Y", "contact_hyperfine_field_T": null}}, "mean_isomer_shift_mm_per_s": 1.98}, "ground_state": {"method": "r²SCAN", "program": "dft", "energy_above_hull_meV_per_atom": 11, "magnetic_order": "antiferromagnetic"}, "notes_on_the_results": {"notes": ["At Sn1 the calculation gives a contact hyperfine field of size 16.9 T.", "At Sn2 the calculation gives a contact hyperfine field of size 13.3 T.", "By Löwdin's projections, Sn1's valence shell holds 1.55 s and 2.88 p electrons, of which the p orbital along the axis of Vzz holds 1.17 electrons, and the two across it 0.86 each on average; Sn2's valence shell holds 1.47 s and 3.03 p electrons, of which the p orbital along the axis of Vzz holds 0.99 electrons, and the two across it 1.02 each on average. These counts move charge from anions to cations, so they compare only between sites with like neighbours, and to about 0.03 electron. In our tests such counts followed large changes of a gradient, but not always those of about 10%. In a few test crystals an s electron was worth about +3.6 mm/s of shift, and a p electron −0.4.", "The remaining notes are on the crystal's structure and ground state.", "In its magnetic order, a distortion strains the crystal by up to 0.6% and shifts atoms by up to 0.05 Å, which is averaged out in the structure that is given."]}, "run_times": {"this_property": ["r²SCAN single point with electric field gradients, 2 runs (26 atoms, spin-polarised): 99 s (135 k-points) and 2.3 min (240 k-points) on 16 vCPUs (AMD EPYC).", "r²SCAN single point (26 atoms, 300 k-points, spin-polarised): 3.6 min on 16 vCPUs (AMD EPYC).", "Together these used 2.0 vCPU-hours."]}}